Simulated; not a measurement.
{"formula": "HfTiBi4", "space_group": "I422", "property": "relaxed structure and formation energy", "method": {"name": "r²SCAN+rVV10", "program": "dft"}, "notes": ["A learned potential took the relaxation's first steps, and DFT finished it. No distortion of lower symmetry was looked for, except any that an order of spins or orbitals brings, so the crystal may be unstable against one.", "The values with spin–orbit coupling rest on a further run, with no atom moved. All the others leave it out. In our tests on four compounds of Pb, formation energies lay 0.12 eV per atom below measured enthalpies on average without the coupling, and 0.03 below with it.", "The hull is built from a list of measured and predicted phases of these elements, in the same method. Most of those were relaxed by a learned potential and then loosely by DFT, which in a few left the potential's cell as it was.", "In our tests the cohesive energies of 22 transition metals missed by 0.4 eV per atom on average, and a compound carries its elements' errors in proportion.", "Without spin–orbit coupling, which lowers free atoms of Tl, Pb, Bi and Po, the cohesive energy is too high.", "The states at the Fermi level are averaged over about 0.1 eV.", "Our list of phases has no other structure of this formula, so none was compared."], "caution": "Some of these results are doubtful; see the notes after them.", "values": {"formation_energy_eV_per_atom": -0.199, "energy_above_hull_meV_per_atom": 9, "cohesive_energy_eV_per_atom": 3.83, "band_gap_eV": 0.0, "states_at_fermi_level_per_eV_per_atom": 0.36, "unenhanced_sommerfeld_coefficient_mJ_per_K2_per_mol_of_atoms": 0.85, "density_g_per_cm3": 11.8, "volume_Å3_per_atom": 24.92, "magnetic_order": "none", "formation_energy_with_spin_orbit_eV_per_atom": -0.158, "band_gap_with_spin_orbit_eV": 0.0, "states_at_fermi_level_with_spin_orbit_per_eV_per_atom": 0.53, "dimensions_of_bonding": 3, "is_polar": false, "nearest_neighbours_Å": {"Hf–Ti": 3.01, "Ti–Bi": 3.06}, "neighbours": {"Hf": "2 Ti at 3.01 Å and 8 Bi at 3.06 Å", "Ti": "2 Hf at 3.01 Å and 8 Bi at 3.06 Å", "Bi": "2 Ti at 3.06 Å, 2 Hf at 3.06 Å and 3 Bi (1 at 3.08 and 2 at 3.56 Å)"}, "lowest_mixture_of_other_formulas": [{"formula": "HfBi2", "space_group": "I4/mcm", "share_of_atoms": 0.5, "formation_energy_eV_per_atom": -0.211, "structure_is_from": "Alexandria"}, {"formula": "TiBi2", "space_group": "I4/mcm", "share_of_atoms": 0.5, "formation_energy_eV_per_atom": -0.205, "structure_is_by_analogy": true}], "energy_above_that_mixture_meV_per_atom": 9}, "structure": {"cell": {"a": 7.053, "c": 6.012}, "sites": [["Hf", "2a", 0, 0, 0], ["Ti", "2b", 0, 0, 0.5], ["Bi", "8j", 0.1545, 0.6545, 0.25]], "relaxed_in": "r²SCAN+rVV10", "before_relaxation": {"source": "a calculated one from the Open Quantum Materials Database", "space_group": "I422", "cell": {"a": 7.128, "c": 6.015}, "sites": [["Hf", "2a", 0, 0, 0], ["Ti", "2b", 0, 0, 0.5], ["Bi", "8j", 0.1555, 0.6555, 0.25]]}}, "notes_on_the_results": {"notes": ["The formation energy is relative to hcp Hf, ω-Ti (lower in r²SCAN+rVV10 than its usual form) and rhombohedral Bi.", "No lower state came from starting with parallel or opposed spins.", "Spin–orbit coupling's change in the states at the Fermi level is so large that it may come from a sharp peak in the density of states, and is then unreliable."], "on_the_method": {"known_error": "On compounds with a large volume per atom in our tests, it missed measured formation enthalpies by 0.06 eV per atom and volumes by 1.7% on average. Its competing phases and elements may have used any of our builds. Put on one zero, their energies agreed within 0.13 meV per atom in nine of ten, but about one magnetic run in fifty ended in another state."}}, "run_times": {"relaxation_and_ground_state": ["The learned potential PET-MAD, first guess at the structure, which DFT may not use (6 atoms): 11 s on 4 vCPUs (Intel Xeon).", "r²SCAN+rVV10 single point, 7 runs: from 9 s (6 atoms, 6×6×6 k-mesh, light settings) to 31 s (12 atoms, 108 k-points, spin-polarised, light settings) on 4 vCPUs (AMD EPYC), summing to 1.8 min.", "r²SCAN+rVV10 single point, 2 runs (12 atoms, 108 k-points, spin-polarised, light settings): 15 to 19 s each on 16 vCPUs (AMD EPYC).", "r²SCAN+rVV10 relaxation (6 atoms, 256 k-points, 5 steps): 22 s on 4 vCPUs (AMD EPYC).", "r²SCAN+rVV10 single point with band energies (6 atoms, 7×7×7 k-mesh, bands at 146 k-points): 9 s on 16 vCPUs (AMD EPYC).", "r²SCAN+rVV10 single point with density of states (6 atoms, 5×5×5 k-mesh, 10×10×10 k-mesh for the density of states): 15 s on 4 vCPUs (AMD EPYC).", "r²SCAN+rVV10+SOC single point with density of states (6 atoms, 5×5×5 k-mesh, 10×10×10 k-mesh for the density of states): 21 s on 16 vCPUs (AMD EPYC).", "Together these used 27 vCPU-minutes."]}}